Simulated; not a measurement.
{"subject": "cubic SrTiO₃ with W on 6.25% of the Ti sites (1.0×10²¹ cm⁻³)", "series": ["Dopants on 6.25% of the Ti sites of cubic SrTiO₃ (1.0×10²¹ cm⁻³)", "W on Ti in cubic SrTiO₃"], "host": {"name": "cubic SrTiO₃", "space_group": "Pm-3m", "conventional_vectors_ang": {"a": [3.907, 0.0, 0.0], "b": [0.0, 3.907, 0.0], "c": [0.0, 0.0, 3.907]}, "about": "Its lattice was relaxed beforehand in our DFT code, with r²SCAN. It's kept cubic, as at room temperature, though its octahedra would turn at 0 K.", "conduction_edge_at": "Γ", "valence_edge_at": "R"}, "cell": {"about": "One neutral dopant in a periodic cell with the undoped lattice, so the dopants form an ordered array, all of them substitutional, with no pairs, clusters or compensating defects. It doesn't show whether so much can be dissolved, or how much of it would be active in a real sample. In particular, one neutral dopant can't form a negative DX centre by taking another's electron.", "formula": "Sr16Ti15O48W", "nearest_dopants_apart_ang": 11.1, "vectors_ang": [[0.0, 7.813, 7.813], [7.813, 0.0, 7.813], [7.813, 7.813, 0.0]]}, "structure": {"method": "r²SCAN in VASP 6.6.1 (our patched build), on a k-mesh of 3×3×3, through Γ, with our own optimiser. PBEsol first relaxed 6 starts with no symmetry in a cell of 80 atoms: the dopant on its site, with its neighbours moved out or in, with a bond broken in either of two ways, and shaken. r²SCAN then relaxed the lowest few there, each with the symmetry that it nearly had, and the best once more with no symmetry and a bond stretched. That search was repeated in a cell of 40 atoms, where free electrons cost more, and its best form, if new, was tried too. A form with less symmetry is taken only if it's lower by about 0.03 eV. In r²SCAN, a dopant whose valence differs from the replaced atom's began with a moment, and unless one is given lost it, or was lower without it. A hybrid's own relaxation, which wasn't run, might trap a carrier that this leaves free.", "known_error": "The search can miss a lower form for a dopant with two or more spare electrons. ", "site": "Ti site, beside 6 O", "point_group": "m-3m", "keeps_the_site's_symmetry": true, "dopant's_move_ang": 0.0, "bonds_ang": ["O 1.926", "O 1.926", "O 1.926", "O 1.926", "O 1.926", "O 1.926"], "the_replaced_atom's_bonds_ang": ["O 1.953", "O 1.953", "O 1.953", "O 1.953", "O 1.953", "O 1.953"], "atoms_near_the_dopant_ang": ["W 0.000 0.000 0.000", "O -1.926 0.000 0.000", "O 0.000 -1.926 0.000", "O 0.000 0.000 -1.926", "O 0.000 0.000 1.926", "O 0.000 1.926 0.000", "O 1.926 0.000 0.000", "Sr -1.990 -1.990 -1.990", "Sr 1.990 1.990 -1.990", "Sr 1.990 -1.990 1.990", "Sr 1.990 1.990 1.990", "Sr -1.990 -1.990 1.990", "Sr -1.990 1.990 -1.990", "Sr -1.990 1.990 1.990", "Sr 1.990 -1.990 -1.990", "Ti 0.000 0.000 3.949", "Ti 0.000 3.949 0.000", "Ti -3.949 0.000 0.000", "Ti 3.949 0.000 0.000", "Ti 0.000 -3.949 0.000", "Ti 0.000 0.000 -3.949"]}, "lattice_strain": {"method": "r²SCAN in VASP 6.6.1 (our patched build): the doped cell's stress, less the undoped cell's and corrected for the plane waves' cutoff and the forces left on its atoms, over the host's stiffness. This is the strain that would free the cell, to first order, averaged over the dopant's orientations. It includes the free carriers' own effect. The bands below are at the undoped lattice, and the gap's further change is the undoped host's under this strain, in r²SCAN.", "known_error": "Against measured lattices, for 17 dopants in Si, Ge, diamond, GaAs, GaSb and two oxides, the median error in the strain over the dopants' density was 0.25 Å³, or 9%, with every sign right, which passed our check. In those oxides, Nb's in SrTiO₃ was 1% too large, and Sn's in In₂O₃ 37% too small. It has no layered host.", "mean_linear_strain_percent": 0.179, "linear_strain_over_the_dopants'_density_ang3": 1.71, "gap's_further_change_eV": -0.012}, "bands": {"method": "Each method is a self-consistent run in VASP 6.6.1 (our patched build) on the structure above, with a Gaussian smearing of 0.08 eV and no spin–orbit coupling. Our own script unfolds its orbitals by projecting them on the host's Bloch states. A doped cell's band edge is where most of the weight of the host's edge state has gone, so the dopant's own states may lie in the gap beyond it. Where the dopant splits degenerate states, an edge or valley is the mean of those that fold onto one k-point of the cell. Changes are from the same cell with no dopant, and an edge's own shift is against the mean potential at the cores of the host's atoms beyond the dopant's neighbours. A share on an atom is that of the weight within all the atoms' spheres. Carriers count as free where over half of their orbital (or 35%, if that gives a whole number of them) lies on the host's few states nearest the edge, or nearly all on its nearest dozen, and the edge itself holds some. Two filled orbitals that share one such state evenly count as one. The plane waves reach 430 eV, with the PAW files O_GW, Sr_sv, Ti_sv and W_sv. The undoped host's Fermi surface for that many carriers comes from fine k-meshes of its primitive cell, in the same method, at 0 K, and gives the rigid bands' values. The unfolded band's shift and slope at 2 pairs of k-points then give the values with the dopant, and those with the same carriers in a uniform background in its place. Those points lie away from the array's Bragg planes, on HSE06's surface for the nearest of 0.5, 1, 2 or 3 carriers in the cell. An ordered array also slows an orbital just by mixing in the host's states that it folds nearby, as a random alloy wouldn't. So the slope is divided by that which the same mixture of up to 14 of the nearest would have in the rigid bands. The Fermi level and the edges keep the array's repulsion between those states, except among nearly level ones, whose mean is taken. The optical mass is ne²/ε₀ωp², with ωp unscreened, so a measured plasma edge lies lower by about √ε∞. It has no enhancement by phonons. None of these functionals has the carriers' dynamical screening, which narrows a real doped crystal's gap, and only the hybrid has part of their exchange. The array folds host states near the conduction edge onto each other, and the dopant's self-consistent potential mixes them. The scattering potential is the root-mean-square matrix element between those that first become nearly level, about 0.09 eV from the edge and 0.80 Å⁻¹ apart, times the cell's volume. Where a second band is nearly level at the same wavevector, the mean includes the element with it too, which may be zero by symmetry. In the Born approximation the rate of scattering between them goes as its square. It isn't a mobility, and says nothing of scattering between other states. It's left out where the dopant mixes them strongly with further levels.", "known_error": "The masses missed our check against measured plasma energies: for 10 pairs of host and dopant, HSE06's median error was 32%, and the meta-GGAs' 19 to 34%. In HSE06, Mo in In₂O₃ got no mass, and counts as a miss. P in Ge was within 1%, Sn in In₂O₃ about 10% too light, C in GaAs 45% too heavy, and Nb in SrTiO₃ 65% too light. Two labs' masses for Al in ZnO themselves differ by a factor of 1.8. The rise of the absorption edge, or of the Fermi level over the valence edge, missed our check: for 10 donors in oxides and GaN, HSE06's was always above the measured one, by a median of 0.24 eV, or 82%, and the meta-GGAs' by 0.23 to 0.29 eV. It had the right order in 39 of the 41 pairs of one lab's samples that differ by over 0.05 eV. The gap's narrowing by carriers missed our check: for Si in β-Ga₂O₃ and Zn in GaAs, HSE06 gave only about 12% of that inferred from measurements, and the meta-GGAs about 5%. In our tests on F in ZnO and Al in Si, a cutoff of 620 eV with finer grids moved the meta-GGAs' change of gap, Fermi level and mass by at most 1%. For Al in 54 atoms of Si, a finer k-mesh moved HSE06's by 3%, 1% and under 1%. The array's shape matters. For 147 dopants in two shapes of cell, scaled to one concentration, r²SCAN's change of gap differed by a median of 0.012 eV (28% of it), and for one in ten by over 0.04 eV, or more than its own size. Between two shapes of cell, for 120 donors and acceptors in r²SCAN, the dopant's effect on the Fermi level differed by a median of 0.006 eV (2% of its depth), and for one in ten by over 0.04 eV (9%). Its effect on the mass differed by under 4% of the mass for nine in ten.", "r²SCAN, a meta-GGA": {"k_mesh": "6×6×6, through Γ", "spin": "It was started with a moment, and lost it.", "outcome": "Each dopant gives 2 free electrons to the host's conduction band, or 2.1×10²¹ cm⁻³.", "undoped_gap_eV": 2.279, "gap_change_eV": 0.068, "conduction_edge": {"shift_eV": -0.045, "weight_kept_percent": 82, "on_the_dopant_percent": 16.0, "split_between": [{"shift_eV": -0.045, "weight_percent": 82}, {"shift_eV": 0.202, "weight_percent": 16}]}, "valence_edge": {"shift_eV": -0.112, "weight_kept_percent": 98, "on_the_dopant_percent": 0.0, "split_between": [{"shift_eV": -0.233, "weight_percent": 20}, {"shift_eV": -0.082, "weight_percent": 79}]}, "free_electrons": {"with_the_dopant": {"fermi_level_above_the_conduction_edge_eV": 0.273, "fermi_level_above_the_valence_edge_eV": 2.62, "optical_mass_in_electron_masses": 0.766, "unscreened_plasma_energy_eV": 1.94}, "undoped_in_a_uniform_background": {"gap_change_eV": 0.177, "fermi_level_above_the_conduction_edge_eV": 0.227, "optical_mass_in_electron_masses": 0.789, "unscreened_plasma_energy_eV": 1.91}, "undoped_with_rigid_bands": {"fermi_level_above_the_conduction_edge_eV": 0.22, "optical_mass_in_electron_masses": 0.782, "unscreened_plasma_energy_eV": 1.92, "states_at_the_fermi_level_per_eV_cm3": 1.6e+22}, "rigid_bands'_change_with_spin_orbit_coupling": {"fermi_level's_depth_eV": 0.01, "optical_mass_percent": 0}}, "band_at_the_fermi_surface": {"slope_over_the_undoped_band's": 1.02, "at_each_pair_of_k_points": [0.98, 1.05], "with_only_the_seven_nearest_put_down_to_the_array": 1.01, "with_the_array's_own_slowing": 1.0, "weight_kept_percent": 75, "on_the_dopant_percent": 8.5, "mostly_in_its_shell": "d", "on_the_replaced_atom_when_undoped_percent": 6.1}, "scattering_potential_for_electrons_eV_ang3": 85.0}, "TASK, a meta-GGA made for band gaps": {"k_mesh": "6×6×6, through Γ", "spin": "It was started with a moment, and lost it.", "outcome": "Each dopant gives 2 free electrons to the host's conduction band, or 2.1×10²¹ cm⁻³.", "undoped_gap_eV": 2.707, "gap_change_eV": 0.086, "conduction_edge": {"shift_eV": -0.034, "weight_kept_percent": 79, "on_the_dopant_percent": 17.0, "split_between": [{"shift_eV": -0.038, "weight_percent": 79}, {"shift_eV": 0.19, "weight_percent": 18}]}, "valence_edge": {"shift_eV": -0.12, "weight_kept_percent": 98, "on_the_dopant_percent": 0.0, "split_between": [{"shift_eV": -0.24, "weight_percent": 22}, {"shift_eV": -0.085, "weight_percent": 76}]}, "free_electrons": {"with_the_dopant": {"fermi_level_above_the_conduction_edge_eV": 0.258, "fermi_level_above_the_valence_edge_eV": 3.051, "optical_mass_in_electron_masses": 0.781, "unscreened_plasma_energy_eV": 1.92}, "undoped_in_a_uniform_background": {"gap_change_eV": 0.201, "fermi_level_above_the_conduction_edge_eV": 0.209, "optical_mass_in_electron_masses": 0.806, "unscreened_plasma_energy_eV": 1.89}, "undoped_with_rigid_bands": {"fermi_level_above_the_conduction_edge_eV": 0.203, "optical_mass_in_electron_masses": 0.801, "unscreened_plasma_energy_eV": 1.9, "states_at_the_fermi_level_per_eV_cm3": 1.7e+22}}, "band_at_the_fermi_surface": {"slope_over_the_undoped_band's": 1.03, "at_each_pair_of_k_points": [0.98, 1.06], "with_only_the_seven_nearest_put_down_to_the_array": 1.01, "with_the_array's_own_slowing": 1.0, "weight_kept_percent": 73, "on_the_dopant_percent": 8.9, "mostly_in_its_shell": "d", "on_the_replaced_atom_when_undoped_percent": 6.1}, "scattering_potential_for_electrons_eV_ang3": 82.0}, "LAK, a meta-GGA made for gaps and bonding": {"k_mesh": "6×6×6, through Γ", "spin": "It was started with a moment, and lost it.", "outcome": "Each dopant gives 2 free electrons to the host's conduction band, or 2.1×10²¹ cm⁻³.", "undoped_gap_eV": 2.494, "gap_change_eV": 0.069, "conduction_edge": {"shift_eV": -0.044, "weight_kept_percent": 82, "on_the_dopant_percent": 16.0, "split_between": [{"shift_eV": -0.044, "weight_percent": 82}, {"shift_eV": 0.202, "weight_percent": 16}]}, "valence_edge": {"shift_eV": -0.114, "weight_kept_percent": 98, "on_the_dopant_percent": 0.0, "split_between": [{"shift_eV": -0.235, "weight_percent": 19}, {"shift_eV": -0.084, "weight_percent": 79}]}, "free_electrons": {"with_the_dopant": {"fermi_level_above_the_conduction_edge_eV": 0.266, "fermi_level_above_the_valence_edge_eV": 2.829, "optical_mass_in_electron_masses": 0.8, "unscreened_plasma_energy_eV": 1.9}, "undoped_in_a_uniform_background": {"gap_change_eV": 0.181, "fermi_level_above_the_conduction_edge_eV": 0.221, "optical_mass_in_electron_masses": 0.823, "unscreened_plasma_energy_eV": 1.87}, "undoped_with_rigid_bands": {"fermi_level_above_the_conduction_edge_eV": 0.214, "optical_mass_in_electron_masses": 0.817, "unscreened_plasma_energy_eV": 1.88, "states_at_the_fermi_level_per_eV_cm3": 1.7e+22}}, "band_at_the_fermi_surface": {"slope_over_the_undoped_band's": 1.02, "at_each_pair_of_k_points": [0.98, 1.05], "with_only_the_seven_nearest_put_down_to_the_array": 1.01, "with_the_array's_own_slowing": 1.0, "weight_kept_percent": 75, "on_the_dopant_percent": 8.7, "mostly_in_its_shell": "d", "on_the_replaced_atom_when_undoped_percent": 6.1}, "scattering_potential_for_electrons_eV_ang3": 85.0}, "no_result": {"HSE06": "It wasn't run in this cell."}, "agreement": "The methods agree on the number of free carriers. At the undoped lattice the gap widens in r²SCAN, TASK and LAK. Against the rigid bands', the optical mass changes by no more than 8% in r²SCAN, TASK and LAK."}, "run_times": ["PBEsol relaxation of a doped cell in VASP, 6 runs (80 atoms): 422 to 1,134 s each on 16 vCPUs (AMD EPYC, Intel Xeon).", "r²SCAN relaxation of a doped cell in VASP, 4 runs (40 to 80 atoms): 936 to 6,686 s each on 32 vCPUs (AMD EPYC, Intel Xeon).", "PBEsol relaxation of a doped cell in VASP, 6 runs (40 atoms): 267 to 744 s each on 8 vCPUs (AMD EPYC, Intel Xeon).", "r²SCAN relaxation of a doped cell in VASP, 2 runs (40 atoms): 668 to 1,155 s each on 16 vCPUs (AMD EPYC).", "r²SCAN stress of the doped cell in VASP (80 atoms): 5,360 s on 32 vCPUs (Intel Xeon).", "r²SCAN stress of the undoped cell in VASP (80 atoms): 1,286 s on 32 vCPUs (AMD EPYC).", "r²SCAN bands of the doped cell in VASP (80 atoms): 1,679 s on 32 vCPUs (AMD EPYC).", "r²SCAN bands of the undoped cell in VASP (80 atoms): 751 s on 32 vCPUs (AMD EPYC).", "r²SCAN bands of the undoped cell with carriers in a uniform background in VASP (80 atoms): 858 s on 32 vCPUs (Intel Xeon).", "TASK bands of the doped cell in VASP (80 atoms): 4,056 s on 32 vCPUs (Intel Xeon).", "TASK bands of the undoped cell in VASP (80 atoms): 886 s on 32 vCPUs (Intel Xeon).", "TASK bands of the undoped cell with carriers in a uniform background in VASP (80 atoms): 1,748 s on 32 vCPUs (AMD EPYC).", "LAK bands of the doped cell in VASP (80 atoms): 2,552 s on 32 vCPUs (AMD EPYC).", "LAK bands of the undoped cell in VASP (80 atoms): 1,447 s on 32 vCPUs (Intel Xeon).", "LAK bands of the undoped cell with carriers in a uniform background in VASP (80 atoms): 1,710 s on 32 vCPUs (AMD EPYC)."]}